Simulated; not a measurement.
{"fragment": "COOH", "formula": "CHO2", "face": "Pt(111)", "about": "Part of a network of reactions for the thermal atomic layer deposition of Pt on itself. The slab was cut from the crystal at rev-vdW-DF2's lattice (a = 3.954 Å), and is 6.8 Å thick, with its lowest 50% of atoms held. In rev-vdW-DF2's tests of this slab with Cl, CO and an adatom, a finer k-mesh than the energies' moved an energy of adsorption by up to 0.02 eV (1.5%), a wider cell (where the site was the same) by 0.03 eV (1.7%), and more held layers by 0.04 eV (2.7%), where the percentages are of those energies' mean size.", "method": "Plane-wave PAW DFT. rev-vdW-DF2 made the structures and vibrations, from starts that learned potentials proposed, and r²SCAN+rVV10, optB88-vdW and RPBE are single points on those structures. optB88-vdW is close kin to rev-vdW-DF2, so their agreement shows little, and RPBE has no dispersion, so it binds large fragments too weakly. A star marks what is adsorbed. Each fragment is alone in its cell on a clean face, where a film that grows is crowded and rough. Energies are electronic, with no zero-point energy unless they say so. The slab is Pt76, with its lowest 38 atoms held, in a cell of 1.29 nm² by 22.5 Å, with a dipole correction. Its k-mesh is 2×2 shifted for structures and 3×3 shifted for energies, which are extrapolated from a Gaussian smearing of 0.2 eV. Each energy had a search for lower electronic states. rev-vdW-DF2's also tested for a magnet, and the other methods have spin only where it found one. Free molecules and solids were relaxed in rev-vdW-DF2 too, in cells and meshes of their own, and each method has one cutoff for them and the slab. Atoms count as bonded within 1.22 times the sum of their covalent radii plus 0.1 Å, and hollows of different stacking aren't told apart. Wavenumbers are with the slab held still, so by the reduced mass the stretch of a bond to one of its atoms is too low, by up to about half where that atom is much the lighter.", "search": "The learned potential PET-MAD relaxed 112 starts, which were made by docking it at random sites. It then tried 64 changes to the lowest. Another learned potential relaxed 144 more starts. DFT relaxed 4 of the proposed structures.", "known_errors": ["Against 9 binding energies of H, O and small molecules on Ru, Rh and Ir, derived from measurements, the mean absolute error was 0.33 eV (29% of the mean size) in rev-vdW-DF2, 0.49 (43%) in r²SCAN+rVV10, 0.33 (29%) in optB88-vdW and 0.29 (25%) in RPBE. In rev-vdW-DF2, all of them were too strong. RPBE's error is mostly that of NH₃ and two alkanes, which it binds too weakly or not at all. In rev-vdW-DF2, 7 differences between them of over 0.2 eV (0.61 on average) were 25% off, and 100% had the right sign. So rev-vdW-DF2 missed our pass mark (0.2 eV and 25%, with differences under 50% off and 85% right in sign). Trends between faces are barely tested. No measured case had a halogen, a precursor or a large ligand, or was on Mo or a compound.", "A random 75 early fragments were searched again, about three times as hard and from another seed. In rev-vdW-DF2 that found a state over 0.1 eV lower (3% of a mean formation energy) in 6 of them, by at most 0.8 eV. The larger ones among them had had about 50 to 65 starts on PET-MAD, where later ones have 112."], "first_starts_that_became_something_else_on_PET-MAD": {"CO2* + H*": 6}, "formation_energy_eV": {"reaction": "2 H2O(g) + CH4(g) → COOH* + 3.5 H2(g)", "rev-vdW-DF2": 1.35, "r²SCAN+rVV10": 1.36, "optB88-vdW": 1.3, "RPBE": 2.22, "range": "0.92 eV, 59% of their mean size (0.06 eV without RPBE)", "signs": "agree"}, "in_rev-vdW-DF2": {"bonded": "O to 1 Pt; C to 1 Pt", "bonds_to_the_slab_Å": {"O1–Pt(s)": [2.24], "C2–Pt(s)": [1.97]}, "own_bonds_Å": {"O1–C2": 1.25, "C2–O3": 1.33, "O3–H4": 0.98}, "bader_charge_e": -0.09, "bader_charges_e": {"O1": -1.03, "C2": 1.41, "O3": -1.06, "H4": 0.59}, "work_function_eV": {"clean": 5.95, "with_it": 5.85}, "d_band_centre_of_the_bonded_atoms_when_clean_eV": -2.18, "largest_move_of_a_slab_atom_Å": 0.13, "wavenumbers_cm-1": "54 112 145 289 347 508 585 702 1147 1242 1494 3544", "poses_and_their_eV_above_it_on_the_structures_mesh": [["O to 1 Pt; C to 1 Pt", 0.0], ["C to 1 Pt", 0.04], ["C to 1 Pt", 0.13], ["O to 1 Pt; C to 2 Pt", 0.23]], "structure_Å": "O1 0.00 0.00 2.12; C2 -1.00 -0.73 1.95; O3 -1.64 -1.17 3.03; H4 -2.39 -1.73 2.72; Pt(s) 0.72 0.45 0.05; Pt(s) -1.57 -1.21 0.13"}, "run_times": ["a search for a fragment's poses with the learned potential PET-MAD (80 atoms): 508 s on 16 vCPUs (AMD EPYC).", "relaxations with a learned potential, and not DFT (80 atoms): 17 s on one shared H100.", "rev-vdW-DF2 relaxation of a slab, 5 runs (76 to 80 atoms): 85 to 979 s each on 16 vCPUs (Intel Xeon).", "rev-vdW-DF2 single point on a slab, with a search for lower electronic states, 4 runs (76 to 80 atoms): 46 to 1,119 s each on 16 vCPUs (AMD EPYC, Intel Xeon).", "r²SCAN+rVV10 single point on a slab, with a search for lower electronic states, 2 runs (76 to 80 atoms): 202 to 208 s each on 16 vCPUs (AMD EPYC).", "optB88-vdW single point on a slab, with a search for lower electronic states, 2 runs (76 to 80 atoms): 71 to 90 s each on 16 vCPUs (AMD EPYC).", "RPBE single point on a slab, with a search for lower electronic states, 2 runs (76 to 80 atoms): 78 to 82 s each on 16 vCPUs (AMD EPYC, Intel Xeon).", "rev-vdW-DF2 force constants of an adsorbate by finite differences in the DFT code (80 atoms): 596 s on 16 vCPUs (Intel Xeon)."]}